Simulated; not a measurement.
{"formula": "TlAg2CaF8", "space_group": "P2/m", "property": "Bader charges", "method": {"name": "r²SCAN, with Bader's analysis of the density", "program": "our DFT code", "known_error": "In our tests on over 100 crystals, our DFT code's and VASP's mean charges of an element differed by 0.01 e in the median, and by about 0.3 e at most, in perchlorates, where our DFT code's match a calculation with all the electrons."}, "notes": ["Sites are numbered by element in the order of the structure's list, and are given only where an element's atoms differ by 0.05 e or more.", "A Bader charge is not an oxidation state: in a salt it's usually smaller, and in an alloy it also counts how the atoms share the space.", "Our own script averages the atoms' charges, and gives any maximum of the density on a bond between two like atoms of a non-metal or metalloid to those atoms.", "Electrons between the atoms, as in an electride, count as an atom's unless the density has a maximum there.", "The values leave out spin–orbit coupling.", "The remaining notes are on the crystal's structure and ground state.", "Without a U, r²SCAN can turn an insulating oxide or halide with moments into a metal.", "r²SCAN can give a metal moments that are too large, or that the real one lacks, and can choose the wrong order."], "caution": "The crystal's structure or ground state is in some doubt; see the notes after the results.", "structure": {"cell": {"a": 5.511, "b": 3.977, "c": 7.523, "beta": 93.24}, "sites": [["Tl", "1a", 0, 0, 0], ["Ag", "2n", 0.4994, 0.5, 0.2533], ["Ca", "1c", 0, 0, 0.5], ["F", "2m", 0.2313, 0, 0.25], ["F", "2m", 0.2367, 0, 0.7734], ["F", "2n", 0.2357, 0.5, 0.014], ["F", "2n", 0.2442, 0.5, 0.5122]], "relaxed_in": "r²SCAN", "starting_structure": "a calculated one from the Alexandria database"}, "values": {"mean_charges_e": {"Tl": 1.96, "Ag": 1.08, "Ca": 1.71, "F": -0.73}, "charges_of_unlike_sites_e": {"F1": -0.74, "F2": -0.73, "F3": -0.7, "F4": -0.75}, "mean_basin_volumes_Å3": {"Tl": 14.4, "Ag": 16.3, "Ca": 11.6, "F": 13.2}}, "ground_state": {"method": "r²SCAN", "program": "our DFT code", "energy_above_hull_meV_per_atom": 29, "magnetic_order": "ferromagnetic", "kind_of_order_is_decided_in_this_method": false}, "notes_on_the_results": {"notes": ["The remaining notes are on the crystal's structure and ground state.", "The magnetic order is undecided, since the lowest states are too close to rank with confidence.", "The ground state's Fermi level lies about 0.2 eV above a gap of about 0.3 eV, with 1 electron between them for every 12 atoms, and about 0.2 eV below a gap of about 1.0 eV, with 1 hole between them for every 12 atoms."]}, "run_times": {"this_property": ["Our DFT code, r²SCAN single point with Bader charges (12 atoms, 640 k-points, spin-polarised): 68 s on 16 vCPUs (Intel Xeon)."]}}